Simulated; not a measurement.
{"formula": "NbC", "space_group": "Fm-3m", "property": "a first look at the phonon spectrum and its stability", "method": {"name": "harmonic phonons in a learned potential, starting from the crystal as relaxed in r²SCAN", "program": "the learned potential PET-MAD", "settings": {"potential": "PET-MAD"}, "run_in": "PET-MAD", "by_quantity": ["highest phonon at Γ without LO–TO splitting: PET-MAD, harmonic, on a structure that the potential relaxed and DFT didn't"], "in_general": "The potential, and not DFT, relaxes the crystal. Force constants come from moving each atom in a supercell. A potential has no electric fields or spins, so the LO–TO splitting is missing. In PET-MAD, 14 of 217 non-magnetic crystals known at room temperature have imaginary modes, and nine in ten of the stable ones' entropies lie within 8% of measured ones (CRC Handbook; Robie and Hemingway, 1995). The potential gives the forces, and no DFT is run. Our own scripts relax the crystal, and find the force constants and frequencies at the calculated wavevectors. phonopy interpolates, and the scripts sum over its modes."}, "notes": ["Dispersion: every mode's frequency in cm⁻¹ along three lines from Γ, in the reciprocal axes of the conventional cell, up to the wave that doubles the primitive cell. A point with * is interpolated."], "caution": "Some of these results are doubtful; see the notes after them.", "values": {"has_no_imaginary_phonon_by_a_learned_potential": false, "lowest_optical_phonon_at_Γ_(negative_if_imaginary)_by_a_learned_potential_in_cm⁻¹": 411, "highest_phonon_at_Γ_without_the_LO_shift_by_a_learned_potential_in_cm⁻¹": 411, "lowest_phonon_among_the_waves_that_double_the_cell_(negative_if_imaginary)_by_a_learned_potential_in_cm⁻¹": -103, "most_imaginary_phonon_(negative_or_0_if_there_is_none)_by_a_learned_potential_in_cm⁻¹": -103, "top_of_the_phonon_spectrum_by_a_learned_potential_in_cm⁻¹": 489, "mean_phonon_frequency_by_a_learned_potential_in_cm⁻¹": null, "ratio_of_the_lowest_phonon_gap's_upper_edge_to_its_lower_(1_if_there_is_no_gap)_by_a_learned_potential": null, "zero-point_energy_by_a_learned_potential_in_meV_per_atom": null, "vibrational_entropy_at_298_K_by_a_learned_potential_in_J/(K·mol_of_atoms)": null, "harmonic_heat_capacity_at_298_K_by_a_learned_potential_in_J/(K·mol_of_atoms)": null}, "structure": {"cell": {"a": 4.482}, "sites": [["Nb", "4a", 0, 0, 0], ["C", "4b", 0.5, 0.5, 0.5]], "relaxed_in": "r²SCAN", "starting_structure": "a measured one from the Crystallography Open Database"}, "notes_on_the_results": {"notes": ["Harmonic phonons in the learned potential PET-MAD, which learned r²SCAN, from moving each atom in a supercell at least 15 Å across. The potential itself relaxed the crystal, to 11.39 Å³ per atom, and every value here is for that structure, which DFT didn't relax.", "Stability: there are imaginary modes at 6 of the 11 wavevectors that were calculated. The lowest mode is 103i cm⁻¹ at X. It has 92% of its kinetic energy on Nb, and moves the atoms mostly along the wavevector. Nb moves furthest. So in this potential the crystal would distort at 0 K. A potential can invent such a mode, and only DFT can settle it.", "At Γ the optical modes are at 411 (×3) cm⁻¹. The whole spectrum's top is 489 cm⁻¹.", "On the zone's boundary, where a wave doubles the cell, the lowest mode at each point is 103i cm⁻¹ at X and 45 cm⁻¹ at L.", "The following don't count as values, since they need every mode to be real. With every imaginary mode, which is 24.9% of all, taken as a real one of the same size, the sums over the zone give a mean frequency of 247 cm⁻¹, a zero-point energy of 46.0 meV per atom, and at 298 K an entropy of 34.2 and a heat capacity of 21.1 J/(K·mol of atoms). The lowest gap in the spectrum runs from 148 to 380 cm⁻¹.", "Along (ζ, 0, 0), ζ = 0: 0 (×3), 411 (×3); ζ = 1/4*: 42 (×2), 109, 406 (×2), 439; ζ = 1/2: 49 (×2), 88, 391 (×2), 451; ζ = 3/4*: 79i, 53i (×2), 392 (×2), 429; ζ = 1: 103i, 92i (×2), 400 (×2), 408.", "Along (ζ, ζ, 0), ζ = 0: as above; ζ = 1/4: 61, 83, 132, 398, 428, 448; ζ = 1/2: 48i, 41, 87, 380, 456, 477; ζ = 3/4: 87i, 67i, 59i, 393, 421, 434; ζ = 1: 103i, 92i (×2), 400 (×2), 408.", "Along (ζ, ζ, ζ), ζ = 0: as above; ζ = 1/8*: 65 (×2), 91, 411, 422 (×2); ζ = 1/4*: 87 (×2), 146, 416, 448 (×2); ζ = 3/8*: 66 (×2), 123, 452, 477 (×2); ζ = 1/2: 45 (×2), 77, 479, 489 (×2)."], "on_the_method": {"caveats": ["Stability: there are imaginary modes at 6 of the 11 wavevectors that were calculated.", "The following don't count as values, since they need every mode to be real. With every imaginary mode, which is 24.9% of all, taken as a real one of the same size, the sums over the zone give a mean frequency of 247 cm⁻¹, a zero-point energy of 46.0 meV per atom, and at 298 K an entropy of 34.2 and a heat capacity of 21.1 J/(K·mol of atoms)."]}}, "run_times": {"this_calculation": ["The learned potential PET-MAD, relaxation, and finite-displacement phonons in a supercell (256 atoms, 12 displacements): 25 s on 4 vCPUs (AMD EPYC).", "phonopy, phonon spectrum and thermal properties from given force constants (2 atoms): 2 s on 4 vCPUs (AMD EPYC).", "phonopy, phonon dispersion from given force constants (2 atoms): 1 s on 4 vCPUs (AMD EPYC).", "Together these used 1.9 vCPU-minutes."]}}